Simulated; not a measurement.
{"formula": "Li4Pa3NpSe8", "space_group": "R-3m", "property": "Mössbauer parameters", "of": {"nucleus": "237Np"}, "method": {"name": "r²SCAN", "program": "dft", "known_error": "In our tests its isomer shifts missed 6 measured ones by 6 mm/s on average, of a range of 92."}, "notes": ["The parameters are for atoms at rest. They are calculated with harder PAW data than usual. Velocities are for the γ ray of 59.54 keV. The coupling is eQVzz, for the ground level's tabulated quadrupole moment Q of +3886 mb (Stone, IAEA, INDC(NDS)-0833, 2021).", "The isomer shift is against NpAl₂, from the density at the nucleus by a straight line that is fitted to the measured shifts of 6 sites. So few sites, of which only one is in a metal, make the known error itself unsure. The one of Np(VI) was missed by 16 mm/s when it was left out of the fit. We haven't compared this nucleus's calculated couplings with measured ones.", "Spin–orbit coupling is left out, which can move the gradients at and beside Pa and Np. In our tests it moved some heavy elements' by next to nothing, and Bi's in Bi₂Se₃ by over half.", "The gradients are those of the magnetic state, whose order, uneven filling of the orbitals or slight distortion can give a site a gradient or an asymmetry that the structure's symmetry forbids.", "The remaining notes are on the crystal's structure and ground state.", "Few compounds of Pa have been made, so a missing competing phase is likelier than usual.", "A partly filled 5f shell has several states in r²SCAN, and a calculation can end in one that is up to 0.1 eV per atom above the lowest, with another gap and another ranking of the magnetic orders.", "The ground state's moments on protactinium and neptunium are the spins alone, without the orbital moments that spin–orbit coupling brings. The real moments on protactinium and neptunium, and their order, may be quite different, or they may vanish.", "r²SCAN puts the filled 5f levels of protactinium and neptunium too high and the empty ones too low, which can close a gap.", "r²SCAN can give a metal moments that are too large, or that the real one lacks, and can choose the wrong order."], "caution": "The crystal's structure or ground state is in some doubt; see the notes after the results.", "values": {"sites": {"Np": {"isomer_shift_mm_per_s": 20, "quadrupole_coupling_mm_per_s": null}}}, "structure": {"cell": {"a": 8.107, "c": 19.998}, "sites": [["Li", "3a", 0, 0, 0], ["Li", "9e", 0.5, 0, 0], ["Pa", "9d", 0.5, 0, 0.5], ["Np", "3b", 0, 0, 0.5], ["Se", "6c", 0, 0, 0.255], ["Se", "18h", 0.1657, 0.8343, 0.0796]], "relaxed_in": "r²SCAN", "starting_structure": "a calculated one from the Alexandria database"}, "ground_state": {"method": "r²SCAN", "program": "dft", "energy_above_hull_meV_per_atom": 33, "magnetic_order": "antiferromagnetic", "kind_of_order_is_decided_in_this_method": false}, "notes_on_the_results": {"notes": ["At Np the calculation gives a quadrupole coupling eQVzz of +6.55 mm/s, from Vzz = +3.35 along c and η = 0, with Vzz in 10²¹ V/m².", "No quadrupole coupling is given as a value, since the f shell may be partly filled, and this calculation can't be relied on for which of its orbitals are filled.", "No hyperfine field is given, since at Np it usually comes mostly from the 5f electrons' orbital moment, which needs spin–orbit coupling.", "The remaining notes are on the crystal's structure and ground state.", "The magnetic order is undecided, since the lowest states are too close to rank with confidence.", "Spin–orbit coupling takes the ground state's density of states at the Fermi level from 0.22 to 0.54 per eV per atom. So large a change may come from a sharp peak, and is then unreliable."]}, "run_times": {"this_property": ["r²SCAN single point with electric field gradients (32 atoms, 196 k-points, spin-polarised, 800 eV cutoff): 3.5 min on 32 vCPUs (AMD EPYC).", "r²SCAN single point with electric field gradients (32 atoms, 108 k-points, spin-polarised, 800 eV cutoff): 9.5 min on 16 vCPUs (Intel Xeon).", "Together these used 4.4 vCPU-hours."]}}